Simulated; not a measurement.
{"formula": "SrMg2As2", "space_group": "P-3m1", "property": "lattice thermal conductivity", "of": {"temperature_K": 600}, "method": {"name": "the phonons' Boltzmann equation with three-phonon, four-phonon and isotope scattering, and wave-like tunnelling between branches, on forces from r²SCAN+rVV10", "program": "The DFT code, phono3py 4.13 and FourPhonon 1.3, with our own scripts for the force constants", "known_error": "In our test of r²SCAN near 300 K on 44 crystals that are bonded in three dimensions, it lay typically 13% above single crystals' measured values and 50% above polycrystals', and one in ten was off by a factor of 2."}, "notes": ["The crystal is taken as perfectly ordered, and any mixing of its elements on one kind of site, as in a solid solution, would usually lower the conductivity, and greatly if their masses differ widely.", "The conductivity is a mean over directions, for the perfect lattice as it is at 0 K, whether or not that survives to this temperature.", "The force constants were fitted to the forces in 114 randomly displaced supercells, with Born charges found by perturbation theory with r²SCAN.", "The strongest bonds set the cubic forces' share, which says little of a loosely held atom.", "The carriers' medians are weighted by the heat that each mode carries, and that of the free path needn't be the product of the other two. These medians follow whichever modes still carry the heat, so more scattering can raise them.", "Branches are counted from the lowest at each wavevector.", "The phonons' mesh has 2,601 wavevectors, and a listed mode's share of the heat is that of all its equivalent wavevectors together. The modes nearest Γ also stand for the longer waves that the mesh misses, so their shares, and those of the lowest frequencies, depend on the mesh.", "Tunnelling between branches is in the conductivity, and is left out of the shares of the heat and of the medians. Tunnelling isn't calculated again for any figure in grains, with one isotope or without four-phonon scattering.", "The grains' walls are taken to scatter every phonon.", "Wavevectors q are in the reciprocal axes of the conventional cell.", "The remaining notes are on the crystal's structure and ground state.", "The gap in r²SCAN+rVV10 is typically 20 to 30% too narrow, by our tests."], "values": {"conductivity_W_per_m_K": 4.0, "conductivity_by_axis_W_per_m_K": {"a": 4.1, "b": 4.1, "c": 3.8}, "isotopically_pure_conductivity_W_per_m_K": 4.0, "conductivity_in_100_nm_grains_W_per_m_K": 3.1, "lattice_thermal_diffusivity_mm2_per_s": 2.5, "isochoric_heat_capacity_MJ_per_m3_K": 1.64, "heat_carriers": {"median_free_path_nm": 19, "median_speed_km_per_s": 2.6, "median_lifetime_ps": 7.0, "percent_of_heat_capacity_that_carries_half_the_heat": 2.5}, "frequency_below_which_heat_is_carried_cm-1": {"50%": 74, "90%": 123}, "percent_of_heat_by_frequency_cm-1": {"0 to 20": 4, "20 to 40": 18, "40 to 60": 15, "60 to 80": 19, "80 to 100": 23, "100 to 120": 10, "120 to 140": 4, "140 to 160": 3, "over 160": 4}, "percent_of_heat_by_branch": {"1": 32, "2": 22, "3": 25, "4": 5, "5": 6, "6": 2, "7 to 15": 7}, "modes_that_carry_the_most_heat": [{"branch": 3, "at": "q = (1/17, 0, 0)", "equivalent_wavevectors": 6, "frequency_cm-1": 27, "speed_km_per_s": 5.2, "lifetime_ps": 31, "percent_of_heat": 3.0}, {"branch": 2, "at": "q = (1/17, 0, 1/9)", "equivalent_wavevectors": 6, "frequency_cm-1": 22, "speed_km_per_s": 3.0, "lifetime_ps": 82, "percent_of_heat": 2.3}, {"branch": 1, "at": "q = (1/17, 0, 0)", "equivalent_wavevectors": 6, "frequency_cm-1": 16, "speed_km_per_s": 3.1, "lifetime_ps": 62, "percent_of_heat": 2.1}, {"branch": 1, "at": "q = (0, 1/17, 1/9)", "equivalent_wavevectors": 6, "frequency_cm-1": 23, "speed_km_per_s": 3.1, "lifetime_ps": 56, "percent_of_heat": 1.7}, {"branch": 3, "at": "q = (0, 0, 1/9)", "equivalent_wavevectors": 2, "frequency_cm-1": 25, "speed_km_per_s": 4.9, "lifetime_ps": 54, "percent_of_heat": 1.7}, {"branch": 1, "at": "q = (1/17, 0, 1/9)", "equivalent_wavevectors": 6, "frequency_cm-1": 22, "speed_km_per_s": 3.0, "lifetime_ps": 53, "percent_of_heat": 1.5}, {"branch": 1, "at": "q = (1/17, 1/17, 0)", "equivalent_wavevectors": 6, "frequency_cm-1": 27, "speed_km_per_s": 3.0, "lifetime_ps": 57, "percent_of_heat": 1.4}, {"branch": 2, "at": "q = (1/17, 0, 0)", "equivalent_wavevectors": 6, "frequency_cm-1": 18, "speed_km_per_s": 3.4, "lifetime_ps": 31, "percent_of_heat": 1.3}], "heat_capacity_weighted_anharmonic_linewidth_percent_of_frequency": 2.1, "cubic_forces_at_classical_thermal_displacements_percent_of_harmonic": 25, "four_phonon_percent_of_heat_carrying_phonons_scattering": 14, "tunnelling_percent_of_conductivity": 3}, "structure": {"cell": {"a": 4.402, "c": 7.381}, "sites": [["Sr", "1a", 0, 0, 0], ["Mg", "2d", "1/3", "2/3", 0.3714], ["As", "2d", "1/3", "2/3", 0.7381]], "relaxed_in": "r²SCAN+rVV10", "starting_structure": "a calculated one from the Materials Project"}, "ground_state": {"method": "r²SCAN+rVV10", "program": "dft", "energy_above_hull_meV_per_atom": 0, "magnetic_order": "none"}, "notes_on_the_results": {"notes": ["The conductivity would be 19% higher without four-phonon scattering, and 1% lower in the relaxation-time approximation.", "Our own correction for the longest sound waves, which phono3py's mesh samples poorly, gives 7% of the conductivity.", "A separate calculation of its harmonic spectrum, by frozen waves, found no imaginary mode at its own wavevectors."]}, "run_times": {"this_property": ["Drawing of randomly displaced supercells: 1 s on 4 vCPUs (AMD EPYC).", "r²SCAN+rVV10 single point, 104 runs: from 24 s (20 atoms, 2×2×2 k-mesh) to 1.7 min (30 atoms, 8 k-points) on 4 vCPUs, summing to 87 min.", "r²SCAN+rVV10 single point, 14 runs: from 11 s (20 atoms, 24 k-points) to 38 s (30 atoms, 3×3×3 k-mesh) on 16 vCPUs, summing to 4.9 min.", "r²SCAN DFPT permittivity and Born charges with their ground state (5 atoms, 144 k-points, 600-point k-mesh for the field's response in a reduced basis): 1.7 min on 4 vCPUs (AMD EPYC).", "phono3py and FourPhonon, phonon Boltzmann transport with three-phonon scattering and randomly sampled four-phonon processes, after a fit of force constants to given forces (5 atoms, 2,601 three-phonon q-points): 2.8 min on 16 vCPUs (Intel Xeon).", "Together these used 7.9 vCPU-hours."]}}